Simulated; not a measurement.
{"formula": "Na3SbS3", "space_group": "P2_13", "property": "electronic permittivity and Born charges", "method": {"name": "HSE06 perturbation theory, with the ions held, on the structure from r²SCAN", "program": "dft", "known_error": "In our tests of HSE06 on 19 crystals without moments, the electronic permittivity was typically 2% from the measured one, and at worst 35% too low."}, "notes": ["The indices and the reflectance, at normal incidence, hold well below the gap and above the vibrations, and the polarisability is by Clausius and Mossotti's relation.", "Tensors have x along a and y in the plane of a and b, and a Born tensor is that of the atom at its site's listed position, with a row for each direction of the field. An element's sites are numbered in the structure's order.", "The structure's stability wasn't tested in HSE06.", "The values leave out spin–orbit coupling.", "The remaining notes are on the crystal's structure and ground state.", "A real form can lie above another if it is made at high pressure or temperature. DFT can also misrank two forms, as r²SCAN puts rutile above anatase, and hcp Co above bcc.", "The gap in r²SCAN is typically 20 to 30% too narrow, by our tests."], "structure": {"cell": {"a": 8.661}, "sites": [["Na", "4a", 0.0603, 0.0603, 0.0603], ["Na", "4a", 0.5691, 0.5691, 0.5691], ["Na", "4a", 0.8261, 0.8261, 0.8261], ["Sb", "4a", 0.2843, 0.2843, 0.2843], ["S", "12b", 0.0146, 0.2496, 0.3574]], "relaxed_in": "r²SCAN", "starting_structure": "a calculated one from the Materials Project"}, "values": {"electronic_permittivity": 4.47, "refractive_index": 2.11, "principal_refractive_indices": [2.114, 2.114, 2.114], "birefringence": 0.0, "reflectance_below_the_gap": 0.128, "electronic_polarisability_Å3_per_formula_unit": 20.8, "electronic_permittivity_tensor": [[4.47, 0, 0], [0, 4.47, 0], [0, 0, 4.47]], "born_charges_e": [{"site": "Na1", "mean": 1.07, "tensor": [[1.07, 0.25, 0.05], [0.05, 1.07, 0.25], [0.25, 0.05, 1.07]]}, {"site": "Na2", "mean": 1.07, "tensor": [[1.07, -0.21, -0.15], [-0.15, 1.07, -0.21], [-0.21, -0.15, 1.07]]}, {"site": "Na3", "mean": 1.44, "tensor": [[1.44, 0.14, -0.07], [-0.07, 1.44, 0.14], [0.14, -0.07, 1.44]]}, {"site": "Sb", "mean": 2.29, "tensor": [[2.29, -0.26, -0.11], [-0.11, 2.29, -0.26], [-0.26, -0.11, 2.29]]}, {"site": "S", "mean": -1.95, "tensor": [[-2.96, -0.19, 0.33], [-0.02, -1.36, 0.04], [0.68, -0.06, -1.54]]}]}, "ground_state": {"method": "r²SCAN", "program": "dft", "energy_above_hull_meV_per_atom": 8, "magnetic_order": "none"}, "notes_on_the_results": {"notes": ["The remaining notes are on the crystal's structure and ground state.", "The crystal lies 8 meV per atom above another structure of this formula, one built by analogy with a form of Na₃SbO₃, in space group I-43m."]}, "run_times": {"this_property": ["HSE06 single point (28 atoms, 2×2×2 k-mesh): 27 s on 16 vCPUs (Intel Xeon).", "HSE06 DFPT permittivity and Born charges with their ground state (28 atoms, 2×2×2 k-mesh, further k-points of its own for the field's response): 74 s on 32 vCPUs (Intel Xeon).", "Together these used 47 vCPU-minutes."]}}